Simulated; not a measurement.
{"fragment": "Ir(cyclo[CH2CHCHCHCHCH])(EtCp)", "formula": "IrC13H16", "abbreviations": {"EtCp": "ethylcyclopentadienyl, C7H9"}, "face": "Ir(100)", "about": "Part of a network of reactions for the thermal atomic layer deposition of Ir on itself. The slab was cut from the crystal at rev-vdW-DF2's lattice (a = 3.859 Å), and is 7.7 Å thick, with its lowest 60% of atoms held. In rev-vdW-DF2 its surface energy is 22% above that of the lowest face that was tried, (111). In rev-vdW-DF2's tests of this slab with Cl, CO and an adatom, a finer k-mesh than the energies' moved an energy of adsorption by up to 0.009 eV (0.5%), a wider cell (where the site was the same) by 0.02 eV (0.9%), and more held layers by 0.06 eV (3.3%), where the percentages are of those energies' mean size. This face is as it was cut. A real clean Ir(100) takes on a denser, nearly hexagonal top layer, which many adsorbates undo, and which wasn't calculated.", "method": "Plane-wave PAW DFT. rev-vdW-DF2 made the structures and vibrations, from starts that learned potentials proposed, and r²SCAN+rVV10, optB88-vdW and RPBE are single points on those structures. optB88-vdW is close kin to rev-vdW-DF2, so their agreement shows little, and RPBE has no dispersion, so it binds large fragments too weakly. A star marks what is adsorbed. Each fragment is alone in its cell on a clean face, where a film that grows is crowded and rough. Energies are electronic, with no zero-point energy unless they say so. The slab is Ir125, with its lowest 75 atoms held, in a cell of 1.86 nm² by 25 Å, with a dipole correction. Its k-mesh is 2×2 shifted for structures and 3×3 shifted for energies, which are extrapolated from a Gaussian smearing of 0.2 eV. Each energy had a search for lower electronic states. rev-vdW-DF2's also tested for a magnet, and the other methods have spin only where it found one. Free molecules and solids were relaxed in rev-vdW-DF2 too, in cells and meshes of their own, and each method has one cutoff for them and the slab. Atoms count as bonded within 1.22 times the sum of their covalent radii plus 0.1 Å, and hollows of different stacking aren't told apart. Wavenumbers are with the slab held still, so by the reduced mass the stretch of a bond to one of its atoms is too low, by up to about half where that atom is much the lighter.", "search": "The learned potential PET-MAD relaxed 112 starts, which were made by docking it at random sites. It then tried 96 changes to the lowest. Another learned potential relaxed 144 more starts. DFT relaxed 3 of the proposed structures.", "known_errors": ["Against 9 binding energies of H, O and small molecules on Ru, Rh and Ir, derived from measurements, the mean absolute error was 0.33 eV (29% of the mean size) in rev-vdW-DF2, 0.49 (43%) in r²SCAN+rVV10, 0.33 (29%) in optB88-vdW and 0.29 (25%) in RPBE. In rev-vdW-DF2, all of them were too strong. RPBE's error is mostly that of NH₃ and two alkanes, which it binds too weakly or not at all. In rev-vdW-DF2, 7 differences between them of over 0.2 eV (0.61 on average) were 25% off, and 100% had the right sign. So rev-vdW-DF2 missed our pass mark (0.2 eV and 25%, with differences under 50% off and 85% right in sign). Trends between faces are barely tested. No measured case had a halogen, a precursor or a large ligand, or was on Mo or a compound.", "In all 26 whole reactions that were checked against tabulated enthalpies (of metal halides, carbonyls and RuO₄), all four methods put the way from the gaseous precursor to the film too far uphill, by a mean 1.6 to 1.9 eV a molecule (47% to 57% of the mean size). Their spread doesn't show this error, and how it's shared among the steps is unknown.", "A random 75 early fragments were searched again, about three times as hard and from another seed. In rev-vdW-DF2 that found a state over 0.1 eV lower (3% of a mean formation energy) in 6 of them, by at most 0.8 eV. The larger ones among them had had about 50 to 65 starts on PET-MAD, where later ones have 112."], "first_starts_that_became_something_else_on_PET-MAD": {"Ir(cyclo[C(CH2CH3)CHCCHCH])(cyclo[CH2CHCHCHCHCH])* + H*": 10, "Ir(cyclo[C(CH2CH3)CCHCHCH])(cyclo[CH2CHCHCHCHCH])* + H*": 9, "Ir(cyclo[CCHCH2CHCHCH])(EtCp)* + H*": 5, "Ir(C6H6)(EtCp)* + H*": 4, "others": 12}, "formation_energy_eV": {"reaction": "Ir(solid) + 13 CH4(g) → Ir(cyclo[CH2CHCHCHCHCH])(EtCp)* + 18 H2(g)", "rev-vdW-DF2": 9.25, "r²SCAN+rVV10": 10.26, "optB88-vdW": 9.38, "RPBE": 14.03, "range": "4.78 eV, 45% of their mean size (1.01 eV without RPBE)", "signs": "agree"}, "in_rev-vdW-DF2": {"bonded": "Ir to 4 Ir; C to 1 Ir (×7)", "bonds_to_the_slab_Å": {"Ir1–Ir(s)": [2.46, 2.5, 2.72, 2.76], "C9–Ir(s)": [2.14], "C10–Ir(s)": [2.13], "C12–Ir(s)": [2.21], "C16–Ir(s)": [2.2], "C18–Ir(s)": [2.25], "C20–Ir(s)": [2.35], "C22–Ir(s)": [2.15]}, "own_bonds_Å": {"C2–C6": 1.54, "C6–C9": 1.53, "C9–C10": 1.51, "C10–C12": 1.5, "Ir1–C14": 2.08, "C12–C14": 1.51, "C9–C16": 1.51, "C14–C16": 1.5, "C18–C20": 1.43, "C20–C22": 1.47, "C22–C24": 1.53, "Ir1–C27": 2.15, "C24–C27": 1.52, "Ir1–C29": 2.24, "C18–C29": 1.49, "C27–C29": 1.44}, "bader_charge_e": -0.18, "bader_charges_e": {"Ir1": 0.2, "C2": 0.03, "C6": 0.06, "C9": -0.08, "C10": -0.1, "C12": -0.09, "C14": -0.11, "C16": -0.09, "C18": -0.08, "C20": -0.09, "C22": -0.09, "C24": 0.05, "C27": -0.09, "C29": -0.09}, "work_function_eV": {"clean": 5.81, "with_it": 4.6}, "d_band_centre_of_the_bonded_atoms_when_clean_eV": -2.03, "largest_move_of_a_slab_atom_Å": 0.16, "wavenumbers_cm-1": "68 75 83 99 117 130 132 143 156 189 211 227 249 250 273 321 346 379 403 435 482 512 526 535 550 572 599 714 730 766 773 793 794 803 814 830 862 871 873 889 914 916 917 937 939 949 951 980 1006 1012 1016 1075 1087 1112 1143 1148 1170 1173 1187 1225 1245 1257 1277 1283 1292 1330 1342 1351 1362 1393 1412 1419 1444 1448 2855 2880 2894 2941 2951 2955 2965 2981 2995 3006 3011 3019 3027 3029 3031 3045", "poses_and_their_eV_above_it_on_the_structures_mesh": [["Ir to 4 Ir; C to 1 Ir (×7)", 0.0], ["Ir to 4 Ir; C to 1 Ir (×6)", 0.27]], "structure_Å": "Ir1 0.00 0.00 1.71; C2 -4.75 1.09 4.47; H3 -3.76 1.49 4.77; H4 -5.50 1.55 5.13; H5 -4.75 0.01 4.67; C6 -5.06 1.40 3.00; H7 -6.07 1.04 2.74; H8 -5.07 2.49 2.84; C9 -4.05 0.76 2.04; C10 -4.02 -0.75 2.01; H11 -4.77 -1.26 2.62; C12 -2.59 -1.17 2.19; H13 -2.43 -2.14 2.69; C14 -1.83 0.02 2.70; H15 -1.60 0.04 3.78; C16 -2.61 1.20 2.18; H17 -2.45 2.17 2.66; C18 3.05 -1.30 2.29; H19 3.39 -2.28 2.62; C20 4.03 -0.27 2.15; H21 5.08 -0.53 2.30; C22 3.67 1.15 2.22; H23 4.52 1.78 2.50; C24 2.46 1.48 3.10; H25 2.00 2.43 2.78; H26 2.87 1.68 4.12; C27 1.42 0.39 3.27; H28 0.83 0.49 4.19; C29 1.70 -0.94 2.81; H30 1.18 -1.78 3.29; Ir(s) -1.78 -1.43 0.15; Ir(s) -1.77 1.37 0.16; Ir(s) 0.98 -1.55 0.01; Ir(s) 0.99 1.48 0.01; Ir(s) -4.47 1.33 0.02; Ir(s) -4.48 -1.38 0.02; Ir(s) 3.67 -1.42 0.14; Ir(s) 3.69 1.38 0.09"}, "notes_on_the_results": {"doubts": ["It has a ring that lies on the slab, and holds its Ir by only one carbon, so it's well on the way to splitting."]}, "run_times": ["a search for a fragment's poses with the learned potential PET-MAD (155 atoms): 1,883 s on 16 vCPUs (AMD EPYC).", "relaxations with a learned potential, and not DFT (155 atoms): 38 s on one shared H100.", "rev-vdW-DF2 relaxation of a slab, 4 runs (125 to 155 atoms): 186 to 2,704 s each on 16 vCPUs (AMD EPYC, Intel Xeon).", "a run of the DFT code that needed more memory, 2 runs (125 to 155 atoms): 316 to 450 s each on 16 vCPUs (AMD EPYC, Intel Xeon).", "rev-vdW-DF2 single point on a slab, with a search for lower electronic states, 2 runs (125 to 155 atoms): 487 to 863 s each on 32 vCPUs (AMD EPYC, Intel Xeon).", "r²SCAN+rVV10 single point on a slab, with a search for lower electronic states, 2 runs (125 to 155 atoms): 405 to 739 s each on 16 vCPUs (AMD EPYC, Intel Xeon).", "optB88-vdW single point on a slab, with a search for lower electronic states, 2 runs (125 to 155 atoms): 155 to 174 s each on 16 vCPUs (AMD EPYC).", "RPBE single point on a slab, with a search for lower electronic states, 2 runs (125 to 155 atoms): 176 to 231 s each on 16 vCPUs (AMD EPYC, Intel Xeon).", "rev-vdW-DF2 single point on a slab, with a search for lower electronic states (125 atoms): 291 s on 16 vCPUs (Intel Xeon).", "rev-vdW-DF2 force constants of an adsorbate by finite differences in the DFT code, 5 runs (155 atoms): 1,793 to 2,905 s each on 16 vCPUs (AMD EPYC, Intel Xeon)."]}